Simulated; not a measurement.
{"formula": "Y2MgZrN", "space_group": "P4/mmm", "property": "relaxed structure and formation energy", "method": {"name": "r²SCAN", "program": "dft", "known_error": "On compounds other than oxides and halides in our tests, it missed measured formation enthalpies by 0.06 eV per atom and volumes by 1.6% on average. Its competing phases and elements may have used any of our builds. Put on one zero, their energies agreed within 0.13 meV per atom in nine of ten, but about one magnetic run in fifty ended in another state."}, "notes": ["A learned potential took the relaxation's first steps, and DFT finished it. No distortion of lower symmetry was looked for, except any that an order of spins or orbitals brings, so the crystal may be unstable against one.", "The hull is built from a list of measured and predicted phases of these elements, in the same method. Most of those were relaxed by a learned potential and then loosely by DFT, which in a few left the potential's cell as it was.", "In our tests the cohesive energies of 22 transition metals missed by 0.4 eV per atom on average, and a compound carries its elements' errors in proportion.", "The states at the Fermi level are averaged over about 0.1 eV.", "The formation energy is relative to hcp Y (ferromagnetic in r²SCAN, unlike the real metal; the moments lower that metal by about 40 meV per Y atom), hcp Mg, ω-Zr (lower in r²SCAN than its usual form) and N₂ molecules.", "Our list of phases has no other structure of this formula, so none was compared."], "values": {"formation_energy_eV_per_atom": -0.782, "energy_above_hull_meV_per_atom": 70, "cohesive_energy_eV_per_atom": 4.87, "band_gap_eV": 0.0, "states_at_fermi_level_per_eV_per_atom": 0.61, "unenhanced_sommerfeld_coefficient_mJ_per_K2_per_mol_of_atoms": 1.45, "density_g_per_cm3": 4.75, "volume_Å3_per_atom": 21.47, "magnetic_order": "none", "dimensions_of_bonding": 3, "is_polar": false, "nearest_neighbours_Å": {"Zr–N": 2.27, "Y–N": 2.43, "Y–Mg": 3.33}, "neighbours": {"Y": "2 N at 2.43 Å (180° apart), 4 Mg at 3.33 Å, 4 Zr at 3.33 Å and 4 Y at 3.44 Å", "Mg": "8 Y at 3.33 Å and 4 Zr at 3.44 Å [cuboctahedron]", "Zr": "2 N at 2.27 Å (180° apart), 8 Y at 3.33 Å and 4 Mg at 3.44 Å", "N": "2 Zr at 2.27 Å and 4 Y at 2.43 Å [NZr₂Y₄ octahedron]"}, "lowest_mixture_of_other_formulas": [{"formula": "YMg", "space_group": "Pm-3m", "share_of_atoms": 0.4, "formation_energy_eV_per_atom": -0.112, "structure_is_from": "the Materials Project"}, {"formula": "Zr2N", "space_group": "P4_2/mnm", "share_of_atoms": 0.273, "formation_energy_eV_per_atom": -1.38, "structure_is_from": "the Materials Project"}, {"formula": "Y5ZrN6", "space_group": "C2/m", "share_of_atoms": 0.218, "formation_energy_eV_per_atom": -1.976, "structure_is_from": "Alexandria"}, {"formula": "Y", "share_of_atoms": 0.109}], "energy_above_that_mixture_meV_per_atom": 70}, "structure": {"cell": {"a": 4.862, "c": 4.541}, "sites": [["Y", "2e", 0, 0.5, 0.5], ["Mg", "1a", 0, 0, 0], ["Zr", "1c", 0.5, 0.5, 0], ["N", "1d", 0.5, 0.5, 0.5]], "relaxed_in": "r²SCAN", "before_relaxation": {"source": "a calculated one from the Alexandria database", "space_group": "P4/mmm", "cell": {"a": 4.877, "c": 4.547}, "sites": [["Y", "2e", 0, 0.5, 0.5], ["Mg", "1a", 0, 0, 0], ["Zr", "1c", 0.5, 0.5, 0], ["N", "1d", 0.5, 0.5, 0.5]]}}, "notes_on_the_results": {"notes": ["No lower state came from starting with parallel or opposed spins. The first, coarse run had moments, which died in the relaxation."]}, "run_times": {"relaxation_and_ground_state": ["The learned potential PET-MAD, first guess at the structure, which DFT may not use (5 atoms): 12 s on 4 vCPUs (AMD EPYC).", "r²SCAN single point, 10 runs: from 6 s (5 atoms, 288 k-points, light settings) to 37 s (10 atoms, 144 k-points, spin-polarised, light settings) on 4 vCPUs (Intel Xeon), summing to 3.0 min.", "r²SCAN relaxation, 2 runs (5 atoms, 360 k-points, spin-polarised, 6 steps): 31 to 36 s each on 4 vCPUs (Intel Xeon).", "r²SCAN single point with band energies (5 atoms, 384 k-points, bands at 207 k-points): 12 s on 4 vCPUs (Intel Xeon).", "Together these used 18 vCPU-minutes."]}}